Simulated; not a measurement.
{"formula": "SrHI2", "space_group": "C2/m", "property": "band gap", "method": {"name": "HSE06, without phonons or spin–orbit coupling, but for the values that name the coupling", "program": "dft"}, "notes": ["HSE06's band edges were sought on its k-mesh, at points where the ground state's bands lie at or near their edges, and where its own levels pointed to a narrower gap. So a place that symmetry doesn't fix is usually taken from those bands, and is only rough.", "The change that spin–orbit coupling makes to the gap is from HSE06 made self-consistent with it.", "Coordinates of k are in the reciprocal axes of the conventional cell."], "caution": "The crystal's structure or ground state is in some doubt; see the notes after the results.", "structure": {"cell": {"a": 15.93, "b": 4.832, "c": 8.368, "beta": 119.73}, "sites": [["Sr", "4i", 0.2302, 0, 0.2318], ["H", "4i", 0.001, 0, 0.9562], ["I", "4i", 0.1318, 0, 0.7809], ["I", "4i", 0.3811, 0, 0.6802]], "relaxed_in": "r²SCAN+rVV10", "starting_structure": "a calculated one from the Open Quantum Materials Database"}, "values": {"band_gap_eV": 4.84, "gap_type": "indirect", "valence_top_at": "Γ", "conduction_bottom_at": "near k = (0.01, 0.44, −0.5)", "least_direct_gap_eV": 5.08, "least_direct_gap_at": "Γ", "band_gap_with_spin_orbit_eV": 4.58, "least_direct_gap_with_spin_orbit_eV": 4.82}, "ground_state": {"method": "r²SCAN+rVV10", "program": "dft", "energy_above_hull_meV_per_atom": 16, "band_gap_eV": 4.26, "band_gap_with_spin_orbit_eV": 4.02, "magnetic_order": "none"}, "notes_on_the_results": {"notes": ["The remaining notes are on the crystal's structure and ground state.", "The crystal's relaxation began in space group P-1 with 8 atoms in the primitive cell, and ended within 0.03 Å of the higher symmetry of space group C2/m.", "The crystal's strongest bonds, judged by their lengths, formed layers before its relaxation, and now form a three-dimensional network."], "on_the_method": {"known_error": "In our tests on ten ionic halides to which it gave 4 to 6 eV, HSE06 was 1.1 to 2.6 eV narrower than the measured band gap."}}, "run_times": {"this_property": ["HSE06 single point with band energies, 2 runs (8 atoms): 10 s (12 k-points, bands at 1 k-point) and 11 s (24 k-points, bands at 7 k-points) on 16 vCPUs (Intel Xeon).", "HSE06+SOC single point with band energies (8 atoms, 12 k-points, bands at 1 k-point): 53 s on 16 vCPUs (Intel Xeon).", "Together these used 20 vCPU-minutes."]}}